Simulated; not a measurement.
{"formula": "IrTe6I3", "space_group": "R-3c", "property": "Mössbauer parameters", "of": {"nucleus": "193Ir"}, "method": {"name": "r²SCAN+rVV10", "program": "dft", "known_error": "These runs use's own PAW data, which differ from the ground state's."}, "notes": ["Spin–orbit coupling is left out, which can move the gradients at and beside Ir, Te and I. In our tests it moved some heavy elements' by next to nothing, and Bi's in Bi₂Se₃ by over half.", "The remaining notes are on the crystal's structure and ground state.", "Without spin–orbit coupling, a narrow gap in r²SCAN+rVV10 of a compound of Sb, Te, Hg or Tl can be too wide as well as too narrow.", "With spin–orbit coupling a gap in r²SCAN+rVV10 is usually too narrow, so it needn't be nearer the real one than the gap without."], "caution": "The crystal's structure or ground state is in some doubt; see the notes after the results.", "structure": {"cell": {"a": 15.447, "c": 10}, "sites": [["Ir", "6a", 0, 0, 0.25], ["Te", "36f", 0.0684, 0.1632, 0.0959], ["I", "18e", 0.7309, 0, 0.25]], "relaxed_in": "r²SCAN+rVV10", "starting_structure": "a calculated one from the Materials Project"}, "values": {"sites": {"Ir": {"isomer_shift_mm_per_s": -0.97, "quadrupole_splitting_mm_per_s": -0.16, "Vzz_1e21_V_per_m2": -1.04, "asymmetry": 0, "Vzz_axis": "along c"}}}, "ground_state": {"method": "r²SCAN+rVV10", "program": "dft", "energy_above_hull_meV_per_atom": 0, "magnetic_order": "none"}, "notes_on_the_results": {"notes": ["The parameters are for atoms at rest. Velocities are for the γ ray of 73 keV. The splitting has the sign of eQVzz, for the ground level's tabulated quadrupole moment Q of +751 mb (Stone, IAEA, INDC(NDS)-0833, 2021).", "By Löwdin's projections in the DFT code, Ir's d orbitals hold 8.12 electrons, and dxy + dx²−y² − (dxz + dyz)/2 − dz² is −0.02, with z along the axis of Vzz. These counts move charge from anions to cations, so they compare only between sites with like neighbours, and to about 0.03 electron. A positive imbalance makes Vzz more positive, but uneven p orbitals, which aren't counted, often outweigh it.", "The isomer shift is against Ir metal, from the density at the nucleus by a straight line that is fitted to the measured shifts of 7 sites. So few sites make the known error itself unsure, and five of them are complex ions, which we calculated in salts of our own choice.", "The remaining notes are on the crystal's structure and ground state.", "The ground state's band edges weren't searched for again with spin–orbit coupling, so its gap with that may be too wide."]}, "run_times": {"this_property": ["r²SCAN+rVV10 single point with electric field gradients (20 atoms, 4×4×4 k-mesh): 59 s on 4 vCPUs (Intel Xeon).", "r²SCAN+rVV10 single point (20 atoms, 4×4×4 k-mesh): 23 s on 16 vCPUs (AMD EPYC).", "Together these used 10 vCPU-minutes."]}}